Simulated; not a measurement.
{"formula": "Ti2CrCo", "space_group": "Fm-3m", "property": "Bader charges", "method": {"name": "r²SCAN, with Bader's analysis of the density", "program": "our DFT code", "known_error": "In our tests on over 100 crystals, our DFT code's and VASP's mean charges of an element differed by 0.01 e in the median, and by about 0.3 e at most, in perchlorates, where our DFT code's match a calculation with all the electrons."}, "notes": ["A Bader charge is not an oxidation state: in a salt it's usually smaller, and in an alloy it also counts how the atoms share the space.", "Our own script averages the atoms' charges, and gives any maximum of the density on a bond between two like atoms of a non-metal or metalloid to those atoms.", "Electrons between the atoms, as in an electride, count as an atom's unless the density has a maximum there.", "The remaining notes are on the crystal's structure and ground state.", "r²SCAN puts the magnetic metals Cr, Fe and Co too low in energy beside many of their compounds, so one that has been made can seem unstable, most of all where that element is among its competing phases.", "r²SCAN can give a metal moments that are too large, or that the real one lacks, and can choose the wrong order."], "values": {"mean_charges_e": {"Ti": 1.11, "Cr": -0.71, "Co": -1.52}, "mean_basin_volumes_Å3": {"Ti": 10.8, "Cr": 16.6, "Co": 18.1}}, "structure": {"cell": {"a": 6.084}, "sites": [["Ti", "8c", 0.25, 0.25, 0.25], ["Cr", "4a", 0, 0, 0], ["Co", "4b", 0.5, 0.5, 0.5]], "relaxed_in": "r²SCAN", "starting_structure": "a calculated one from the Alexandria database"}, "ground_state": {"method": "r²SCAN", "program": "our DFT code", "energy_above_hull_meV_per_atom": 99, "magnetic_order": "ferrimagnetic"}, "run_times": {"this_property": ["Our DFT code, r²SCAN single point with Bader charges (16 atoms, 1,024 k-points, spin-polarised): 3.3 min on 16 vCPUs (Intel Xeon)."]}}